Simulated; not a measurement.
{"formula": "Zr4NiP", "space_group": "P4/mcc", "property": "surface energy and work function", "of": {"face": "(0 0 1)", "terminations": ["4 Zr, with NiP at 1.34 Å beneath it as cut", "NiP, with 4 Zr at 1.34 Å beneath it as cut"]}, "method": {"name": "r²SCAN on a slab", "program": "dft", "known_error": "In our r²SCAN tests, work functions were 0.2 eV too low on average and up to 0.7 (37 faces of 16 crystals), and five elements' mean surface energies within 21% of measurement; compounds' are untested."}, "notes": ["The slab has no spin, so any moment that Ni would take up at the face is left out.", "The surface stress is rough: in our test on one face of a metal, it went from 0.8 to 1.9 N/m with the mesh and the thickness.", "The slab's two sides differ, so its energy and stress are their means, and any pair of numbers is in the order of the terminations.", "The slab is bare and stoichiometric. A learned potential (PET-OMat) chose its cut and starting positions, from which r²SCAN relaxed it, with its middle held. A reconstruction may have been missed, and no other thickness was tried."], "structure": {"cell": {"a": 6.45, "c": 5.35}, "sites": [["Zr", "8m", 0.1589, 0.3384, 0], ["Ni", "2a", 0, 0, 0.25], ["P", "2c", 0.5, 0.5, 0.25]], "relaxed_in": "r²SCAN", "starting_structure": "a calculated one from the Materials Project", "slab": {"atoms": 24, "thickness_A": 10.7, "surface_cell": {"a": 6.45, "b": 6.45, "gamma": 90.0}}}, "values": {"mean_surface_energy_J_per_m2": 1.84, "work_function_eV": [3.88, 4.25], "mean_tensile_surface_stress_averaged_over_directions_N_per_m": 0.8, "outer_atoms_move_out_from_slab_middle_A": [{"Zr": -0.16}, {"Ni": -0.2, "P": -0.34}]}, "ground_state": {"method": "r²SCAN", "program": "dft", "energy_above_hull_meV_per_atom": 84, "magnetic_order": "none"}, "notes_on_the_results": {"notes": ["The cut breaks 28.8 Zr–Zr (3.14 to 3.39 Å), 9.6 Zr–Ni (2.76 Å), 9.6 Zr–P (2.78 Å), 2.4 Ni–Ni (2.68 Å) and 2.4 P–P (2.68 Å) bonds per nm², for the two new faces together.", "Another cut of this face gives 1.83 J/m²."]}, "run_times": {"this_property": ["The learned potential PET-OMat, first guess at the structure, which DFT may not use (12 atoms): 7 s on 4 vCPUs (AMD EPYC).", "The learned potential PET-OMat, screening and relaxations of candidate slabs, 4 runs (at most 112 atoms): from 29 s (1 face) to 2.2 min (13 faces) on 16 vCPUs, summing to 3.9 min.", "r²SCAN relaxation in a fixed cell, 4 runs (cell with vacuum): from 68 s (24 atoms, 36 k-points, 6 steps) to 2.2 min (48 atoms, 16 k-points, 6 steps) on 16 vCPUs (Intel Xeon), summing to 6.3 min.", "r²SCAN relaxation in a fixed cell (24 atoms, 42 k-points, cell with vacuum, 5 steps): 70 s on 4 vCPUs (AMD EPYC 9R45).", "r²SCAN single point (36 atoms, 63 k-points, cell with vacuum): 4 s on one H100 GPU.", "r²SCAN single point, 3 runs: from 54 s (24 atoms, 468 k-points) to 1.8 min (12 atoms, 1,008 k-points) on 4 vCPUs, summing to 4.0 min.", "r²SCAN single point, 5 runs: from 13 s (12 atoms, 1,053 k-points) to 73 s (24 atoms, 99 k-points, cell with vacuum) on 16 vCPUs, summing to 3.8 min.", "Together these used 4.1 vCPU-hours and 4 s of an H100.", "These runs were for 5 cuts of its faces together."]}}